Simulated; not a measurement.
{"formula": "Ba3Ag9Au2", "space_group": "Immm", "property": "orbital make-up of the electronic states", "method": {"name": "r²SCAN, with Löwdin's projections of the states", "program": "our DFT code", "known_error": "In our tests on 61 crystals, our DFT code and VASP agreed within 0.05 eV on a centre and 1 point on a share nine times in ten, but another choice of orbitals often changes a share by 10 to 60% of itself, and typically moves a centre by 0.1 eV, or by 0.3 for an early metal's d and 0.7 for a metal's p."}, "notes": ["Our DFT code projects the states on free atoms' orbitals, made orthogonal by Löwdin's method, and our own script averages over energy, so counts and shares are approximate.", "A shell's centre is the mean energy of the middle 80% of its filled states, over all its element's atoms, and its marks are the means around their 10% and 90% points. Its count includes its share of the bonds, so a formally empty shell has one too.", "Energies are from the Fermi level, and states are counted down to −12 eV, or −17 for Ba 5p. A shell may have gaps between its marks, so its centre is a mean and needn't be a level. Weight in a distant band can pull a mark far out, and the centre too.", "Densities of states are of both spins, and are converged to about 5%, except beside narrow peaks and in dips. Those at the Fermi level are averaged over about 0.1 eV, so beside a steep edge they take in its tail.", "The empty d shell of Ba is projected on for the shares, and not for the counts.", "The d shell of Ba is wide enough to take in part of the neighbours' states, so its weight at the Fermi level can be too high.", "These states are calculated without spin–orbit coupling, which would split Au 5d and Ba 5p."], "caution": "Some of these results are doubtful; see the notes after them.", "structure": {"cell": {"a": 4.767, "b": 10.143, "c": 14}, "sites": [["Ba", "2a", 0, 0, 0], ["Ba", "4i", 0, 0, 0.3178], ["Ag", "2d", 0.5, 0, 0.5], ["Ag", "8l", 0, 0.2763, 0.1197], ["Ag", "8l", 0, 0.3542, 0.319], ["Au", "4h", 0, 0.2282, 0.5]], "relaxed_in": "r²SCAN", "starting_structure": "a calculated one from the Alexandria database"}, "values": {"filled_shells": {"Ba 5p": {"electrons_per_atom": 6.0, "centre_eV": -13.82, "lower_mark_eV": -14.1, "upper_mark_eV": -13.5}, "Ag 4d": {"electrons_per_atom": 9.9, "centre_eV": -4.73, "lower_mark_eV": -5.7, "upper_mark_eV": -3.6}, "Au 5d": {"electrons_per_atom": 9.8, "centre_eV": -4.24, "lower_mark_eV": -5.7, "upper_mark_eV": -3.3}}, "states_at_the_fermi_level_per_eV_per_atom": 0.32, "mean_states_per_eV_per_atom_in_ranges_from_the_fermi_level": {"−1.5 to 0 eV": 0.31, "−0.3 to 0 eV": 0.32, "0 to 0.3 eV": 0.29, "0 to 1.5 eV": 0.44}, "shares_at_the_fermi_level_percent": {"Ba 5d": 36, "Ag 4d": 6, "Au 5d": 2, "the rest": 56}, "states_at_the_fermi_level_per_eV_per_atom_of_its_element": {"Ba 5d": 0.53, "Ag 4d": 0.03, "Au 5d": 0.053}}, "ground_state": {"method": "r²SCAN", "program": "our DFT code", "energy_above_hull_meV_per_atom": 61, "magnetic_order": "none"}, "notes_on_the_results": {"notes": ["Within 1.5 eV of the Fermi level the density of states, per eV and atom and averaged over about 0.1 eV, is highest (0.59) at +1.35 eV. Within 1.5 eV of the Fermi level it is lowest (0.21) at −1.45 eV.", "The rest of the states lies in shells that aren't named, such as most elements' outer s, or in no orbital, as between the atoms. At the Fermi level it is so large that the named shells are a poor description. Most metals' empty p shells aren't projected on, so their neighbours' counts and shares take in part of that weight."]}, "run_times": {"this_property": ["Our DFT code, r²SCAN single point with density of states, 2 runs (14 atoms, 8×8×8 k-mesh, 15×15×15 k-mesh for the density of states): 3.3 to 3.5 min each on 16 vCPUs (Intel Xeon).", "Of these, the runs added for the analysis of the shells (methods run: r²SCAN) used 53 vCPU-minutes.", "Of these, the runs added for the analysis of the Fermi level (methods run: r²SCAN) used 57 vCPU-minutes.", "A calculation may also rest on runs that weren't added for it."]}}